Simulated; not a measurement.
{"formula": "VW7", "space_group": "P4/mmm", "property": "relaxed structure and formation energy", "method": {"name": "r²SCAN", "program": "dft", "known_error": "On alloys and other crystals with few anions or none in our tests, it missed measured formation enthalpies by 0.05 eV per atom and volumes by 1.5% on average. Its competing phases and elements may have used one too. Put on one zero, their energies agreed within 0.13 meV per atom in nine of ten, but about one magnetic run in fifty ended in another state."}, "notes": ["A learned potential took the relaxation's first steps, and DFT finished it. No distortion of lower symmetry was looked for, except any that an order of spins or orbitals brings, so the crystal may be unstable against one.", "The values with spin–orbit coupling rest on a further run, with no atom moved. All the others leave it out.", "The hull is built from a list of measured and predicted phases of these elements, in the same method. Most of those were relaxed by a learned potential and then loosely by DFT, which in a few left the potential's cell as it was.", "In our tests the cohesive energies of 22 transition metals missed by 0.4 eV per atom on average, and a compound carries its elements' errors in proportion.", "The states at the Fermi level are averaged over about 0.1 eV.", "A label such as W1 counts that element's sites, in the structure's order.", "The formation energy is relative to bcc V and bcc W.", "Our list of phases has no other structure of this formula, so none was compared."], "values": {"formation_energy_eV_per_atom": -0.056, "energy_above_hull_meV_per_atom": 0, "cohesive_energy_eV_per_atom": 7.61, "band_gap_eV": 0.0, "states_at_fermi_level_per_eV_per_atom": 0.36, "unenhanced_sommerfeld_coefficient_mJ_per_K2_per_mol_of_atoms": 0.84, "density_g_per_cm3": 17.82, "volume_Å3_per_atom": 15.58, "magnetic_order": "none", "formation_energy_with_spin_orbit_eV_per_atom": -0.05, "band_gap_with_spin_orbit_eV": 0.0, "states_at_fermi_level_with_spin_orbit_per_eV_per_atom": 0.34, "dimensions_of_bonding": 3, "is_polar": false, "nearest_neighbours_Å": {"V–W": 2.72, "W–W": 2.72}, "neighbours": {"V": "14 W (8 at 2.72 and 6 at 3.15 Å)", "W1": "12 W (8 at 2.73 and 4 at 3.15 Å) and 2 V at 3.15 Å", "W2": "10 W (8 at 2.72 and 2 at 3.15 Å) and 4 V at 3.15 Å", "W3": "14 W (8 at 2.73 and 6 at 3.15 Å)", "W4": "2 V at 2.72 Å and 12 W (6 at 2.72 to 2.73 and 6 at 3.11 to 3.18 Å)"}, "lowest_mixture_of_other_formulas": [{"formula": "VW8", "space_group": "I4/mmm", "share_of_atoms": 0.875, "formation_energy_eV_per_atom": -0.046, "structure_is_from": "OQMD"}, {"formula": "V2W7", "space_group": "P-3m1", "share_of_atoms": 0.125, "formation_energy_eV_per_atom": -0.087, "structure_is_by_analogy": true}], "energy_above_that_mixture_meV_per_atom": -5}, "structure": {"cell": {"a": 4.449, "c": 6.296}, "sites": [["V", "1a", 0, 0, 0], ["W", "1b", 0, 0, 0.5], ["W", "1c", 0.5, 0.5, 0], ["W", "1d", 0.5, 0.5, 0.5], ["W", "4i", 0, 0.5, 0.2473]], "relaxed_in": "r²SCAN", "before_relaxation": {"source": "a calculated one from the Open Quantum Materials Database", "space_group": "P4/mmm", "cell": {"a": 4.467, "c": 6.324}, "sites": [["V", "1a", 0, 0, 0], ["W", "1b", 0, 0, 0.5], ["W", "1c", 0.5, 0.5, 0], ["W", "1d", 0.5, 0.5, 0.5], ["W", "4i", 0, 0.5, 0.247]]}}, "notes_on_the_results": {"notes": ["The relaxed crystal is itself among the listed phases, one from OQMD.", "No lower state came from starting with parallel or opposed spins."]}, "run_times": {"relaxation_and_ground_state": ["The learned potential PET-OMat, first guess at the structure, which DFT may not use (8 atoms): 9 s on 4 vCPUs (AMD EPYC).", "r²SCAN single point, 9 runs: from 7 s (8 atoms, 256 k-points, light settings) to 24 s (16 atoms, 128 k-points, spin-polarised, light settings) on 4 vCPUs (AMD EPYC), summing to 2.2 min.", "r²SCAN single point (16 atoms, 128 k-points, spin-polarised, light settings): 12 s on 16 vCPUs (AMD EPYC).", "r²SCAN relaxation (8 atoms, 294 k-points, 5 steps): 12 s on 4 vCPUs (AMD EPYC).", "r²SCAN single point with band energies (8 atoms, 392 k-points, bands at 186 k-points): 16 s on 4 vCPUs (AMD EPYC).", "r²SCAN single point with density of states (8 atoms, 245 k-points, 1,960-point k-mesh for the density of states): 12 s on 4 vCPUs (AMD EPYC).", "r²SCAN+SOC single point with density of states (8 atoms, 245 k-points, 1,960-point k-mesh for the density of states): 32 s on 16 vCPUs (AMD EPYC).", "Together these used 24 vCPU-minutes."]}}